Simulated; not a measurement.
{"title": "On bare CaO(100), one Ca atom takes 2 Cl and then 1 TMEDA", "sort": "ligand addition", "process": "A model of a step in thermal atomic layer etching. Materials and reagents are varied systematically, so this pair needn't be a known or workable etch.", "surface": "bare CaO(100). The reacting atom is one of the top Ca atoms, chosen for its low coordination. It starts with 5 O as neighbours.", "notation": "Each energy is that of its equation's right side less the left, so it's negative where energy is released. What isn't in square brackets is a gas. TMEDA is tetramethylethylenediamine.", "series": [{"series": "On oxides, a metal atom takes 2 Cl and then 1 TMEDA", "what_changes": "the surface", "here": "bare CaO(100)"}, {"series": "On the (100) face of a rock-salt oxide, a metal atom takes 2 Cl and then 1 TMEDA", "what_changes": "the compound", "here": "CaO"}, {"series": "On bare CaO(100), one Ca atom takes 2 Cl and then 1 of a neutral base", "what_changes": "the ligand", "here": "TMEDA"}], "method": {"slab": "The slab was cut from the crystal, at r²SCAN+rVV10's lattice, as a stoichiometric and nonpolar one whose ending the learned potential PET-MAD chose. Both its sides were relaxed in r²SCAN+rVV10 before its lowest atoms were held. For this record DFT relaxed all but the 24 held atoms of the slab's 96 (Ca₄₈O₄₈), in a periodic cell of 12.19 by 12.19 Å at 67° (1.37 nm²) that is 27.5 Å high.", "dft": "Plane-wave PAW DFT in our DFT code, with a cutoff of 570 eV (around which the plane waves fade out), the Γ point alone, Gaussian smearing of 0.02 eV and a dipole correction. Each gas is one molecule in a box, at the same cutoff. Structures were converged on r²SCAN+rVV10's own forces, to 0.03 eV/Å unless a doubt says otherwise, by our optimiser, in which a learned potential only chooses the next point. Each energy is then a single point with a search for lower electronic states, magnetic ones included. The values in HSE06-D3(BJ), rev-vdW-DF2, RPBE and ωB97M-V are such single points on r²SCAN+rVV10's structures, and not those methods' own minima or saddles. RPBE has no dispersion term, so can put a state that dispersion binds, as it does a large adsorbed molecule, far too high.", "search": "Each changed surface was searched with the potential PET-MAD-S 1.6, learned from r²SCAN without spin, with D3(BJ) added, in 480 to 816 relaxations from random starts, short hot dynamics, ligands placed anew, hops of anions and hops of protons. Only forms in which every ligand is whole and bonded to the reacting atom, and no other metal atom has moved by over 1.6 Å, were counted. Those counts include a deeper search, from new starts and with more moves of anions, for the surface with 2 Cl on its Ca atom and 2 H on its O atoms, the surface with 2 Cl and 1 TMEDA on its Ca atom and 2 H on its O atoms and the surface without its Ca atom and with 2 H in its place. Some of its starts had the Cl and OH where other ligands' searches had put them. The vacancy was also searched without the limit on moves, which gained 0.1 eV at most. More starts were then made from these states' forms and their relatives' (with other ligands, or more or fewer, on this slab or a like one), and most were first relaxed and ranked with a second learned potential. Such a start led DFT to the given form of [the surface with 2 Cl and 1 TMEDA on its Ca atom and 2 H on its O atoms]. This record's counts and times leave out that ranking, and the starts that weren't kept. Molecules' shapes and spins were searched with the learned potential OrbMol-v2. DFT relaxed the lowest one or few of each, and its own lowest is given. A lower form may exist.", "crystal": "The bulk crystal is CaO in the space group Fm-3m, relaxed in r²SCAN+rVV10, with a 8×8×8 mesh of k-points."}, "known_errors": ["This sort of step hasn't been checked against measurements on surfaces.", "A search with twice the effort and another seed led DFT to a form of one of the changed surfaces over 0.1 eV lower in 11 of 46 repeated cases (by up to 1.33 eV). Those repeats were made without any deeper search. On halides, slabs with 1.5 to 2.1 times the atoms changed 12 cases' energies by 0.076 eV on average (2.1% of their mean size), and by at most 0.22. VASP, on the same structures and where it found the same total moments, changed 26 cases' energies by 0.035 eV on average (1.3% of their mean size), and by at most 0.18. A finer k-mesh changed 24 cases' energies by 0.007 eV on average (0.2% of their mean size), and by at most 0.08.", "With two or more ligands on the atom, one search alone can miss a far lower form. ", "Molecules and crystals passed our check of the changes between like cases, against measured or tabulated enthalpies, which include the vibrations that these energies lack. r²SCAN+rVV10's mean errors, with their shares of the enthalpies' mean size, were 0.17 eV (5%) for 19 sublimations of halides, 0.10 eV (9%) for 13 gaseous dimers and adducts, 0.31 eV (33%) for 9 gas reactions that each exchange two to four F for Cl (half of it from InF₃ alone) and 0.33 eV (35%) for 4 reactions that form gaseous acetylacetonates. In the first two groups its values mostly lie above the enthalpies. On r²SCAN+rVV10's structures the four shares were 4, 8, 50 and 52% in HSE06-D3(BJ); 11, 10, 39 and 46% in rev-vdW-DF2; 43, 42, 41 and 53% in RPBE; 4, 5, 35 and 24% in ωB97M-V.", "Energies are electronic ones, extrapolated to no smearing, with no zero-point, thermal or entropy terms and no spin–orbit coupling. They hold for this slab and coverage, and the slab's size wasn't varied for this case.", "These are differences between minima. No barrier was calculated, nor any decomposition of the ligands, and each gas is the one written molecule, though some would condense or form larger ones."], "values": [{"quantity": "energy to take up the last ligand", "definition": "[the surface with 2 Cl on its Ca atom and 2 H on its O atoms] + TMEDA → [the surface with 2 Cl and 1 TMEDA on its Ca atom and 2 H on its O atoms]", "eV": {"r²SCAN+rVV10": -0.92, "HSE06-D3(BJ)": -1.09, "rev-vdW-DF2": -0.77, "RPBE": 0.41, "ωB97M-V": -1.05}, "agreement": "The 4 methods with dispersion agree on the sign, and span 0.32 eV, or 35% of r²SCAN+rVV10's value. RPBE, without dispersion, has the opposite sign to r²SCAN+rVV10."}, {"quantity": "energy for the atom to leave with its ligands", "definition": "[the surface with 2 Cl and 1 TMEDA on its Ca atom and 2 H on its O atoms] → [the surface without its Ca atom and with 2 H in its place] + CaCl₂(TMEDA)", "eV": {"r²SCAN+rVV10": 3.45, "HSE06-D3(BJ)": 4.03, "rev-vdW-DF2": 3.0, "RPBE": 1.13, "ωB97M-V": 3.54}, "agreement": "The 4 methods with dispersion agree on the sign, and span 1.03 eV, or 30% of r²SCAN+rVV10's value. RPBE, without dispersion, has the same sign as r²SCAN+rVV10."}, {"quantity": "energy of the whole removal from this site", "definition": "[the starting surface] + 2 HCl + TMEDA → [the surface without its Ca atom and with 2 H in its place] + CaCl₂(TMEDA)", "eV": {"r²SCAN+rVV10": -1.91, "HSE06-D3(BJ)": -1.74, "rev-vdW-DF2": -1.71, "RPBE": -1.76, "ωB97M-V": -1.87}, "agreement": "The 4 methods with dispersion agree on the sign, and span 0.20 eV, or 10% of r²SCAN+rVV10's value. RPBE, without dispersion, has the same sign as r²SCAN+rVV10."}, {"quantity": "energy of the whole removal from the bulk crystal", "definition": "[one Ca atom's share of the bulk crystal] + 2 HCl + TMEDA → CaCl₂(TMEDA) + H₂O", "eV": {"r²SCAN+rVV10": -1.11, "HSE06-D3(BJ)": -1.02, "rev-vdW-DF2": -1.03, "RPBE": -1.38, "ωB97M-V": -1.16}, "agreement": "The 4 methods with dispersion agree on the sign, and span 0.14 eV, or 13% of r²SCAN+rVV10's value. RPBE, without dispersion, has the same sign as r²SCAN+rVV10."}], "notes": ["In the search for the surface with 2 Cl on its Ca atom and 2 H on its O atoms, the learned potential met a form 0.14 eV below its own lowest, in which a ligand was no longer bonded to the reacting atom, and which DFT didn't calculate. That form was passed over, so the state may be metastable.", "In the search for the surface with 2 Cl and 1 TMEDA on its Ca atom and 2 H on its O atoms, the learned potential met a form 0.72 eV below the given one, in which a ligand was no longer bonded to the reacting atom, and which DFT didn't calculate (DFT met a form 0.41 eV lower in which a ligand was no longer bonded to the reacting atom). That form was passed over, so the state may be metastable."], "states": {"about": "All of these are r²SCAN+rVV10's, unless a key names another method. An atom's number is its place in the cell, and a bonded neighbour is any atom within about 1.3 times the sum of the covalent radii. A slab's gap and edges are those of the whole thin slab at its k-points, surface states and underside included, so they aren't the material's own. Where a molecule has no bound empty level, its LUMO is a state of its box. The dipole is the whole cell's, and is positive where its positive end is on top. Numbers differ from state to state. Positions are those of the reacting atom, its ligands and their bonded neighbours, or of the atoms around a vacancy, with the vacuum along +z.", "each": [{"state": "the starting surface", "formula": "Ca₄₈O₄₈", "bonded_neighbours_Å": {"Ca41": "O55 2.35, O77 2.39, O81 2.39, O76 2.39, O79 2.39"}, "bonds_that_tie_it_to_the_surface_Å": {"Ca41": [2.35, 2.39, 2.39, 2.39, 2.39]}, "bader_charges_e": {"Ca41": 1.54}, "gap_eV": {"r²SCAN+rVV10": 3.33, "HSE06-D3(BJ)": 4.01}, "band_edges_from_the_vacuum_eV": {"r²SCAN+rVV10": {"highest_filled": -4.25, "lowest_empty": -0.92}, "HSE06-D3(BJ)": {"highest_filled": -4.85, "lowest_empty": -0.83}}, "dipole_e_Å": 0.01, "positions_Å": "Ca41 8.44 5.63 13.12; O55 8.44 5.63 10.77; O76 10.78 5.16 13.09; O77 8.91 7.97 13.09; O79 7.97 3.28 13.09; O81 6.09 6.09 13.09"}, {"state": "the surface with 2 Cl on its Ca atom and 2 H on its O atoms", "formula": "Ca₄₈H₂O₄₈Cl₂", "other_starts_relaxed_by_dft_lie_higher_by_eV": [0.13, 0.16, 0.16], "bonded_neighbours_Å": {"Ca41": "O81 2.30, O79 2.30, O77 2.64, O76 2.64, O55 2.66, H98 2.56, H100 2.56, Cl99 3.03, Cl97 3.04", "H98": "O77 0.99, Ca44 2.51, Ca41 2.56", "H100": "O76 0.99, Ca42 2.51, Ca41 2.56"}, "bonds_that_tie_it_to_the_surface_Å": {"Ca41": [2.3, 2.3, 2.64, 2.64, 2.66]}, "ligands'_bonds_to_metal_atoms_Å": ["Cl: Cl97–Ca41 3.04, Cl97–Ca44 2.78", "Cl: Cl99–Ca41 3.03, Cl99–Ca42 2.79"], "rise_from_its_starting_place_Å": 0.32, "bader_charges_e": {"Ca41": 1.57, "Cl97": -0.81, "Cl99": -0.81, "sum over the ligands": -1.62}, "gap_eV": {"r²SCAN+rVV10": 3.4, "HSE06-D3(BJ)": 4.09}, "dipole_e_Å": -1.22}, {"state": "the surface with 2 Cl and 1 TMEDA on its Ca atom and 2 H on its O atoms", "formula": "Ca₄₈C₆H₁₈N₂O₄₈Cl₂", "other_starts_relaxed_by_dft_lie_higher_by_eV": [0.15, 0.19, 0.43, 0.48, 0.6], "bonded_neighbours_Å": {"Ca41": "O81 2.27, O79 2.29, N101 2.65, Cl100 2.79, Cl99 2.85", "H97": "O77 0.98, Ca44 2.54", "H98": "O76 0.96, Ca21 2.51"}, "bonds_that_tie_it_to_the_surface_Å": {"Ca41": [2.27, 2.29]}, "ligands'_bonds_to_metal_atoms_Å": ["Cl: Cl99–Ca41 2.85, Cl99–Ca44 2.87", "Cl: Cl100–Ca41 2.79, Cl100–Ca42 2.80", "TMEDA: N101–Ca41 2.65, N106–Ca45 2.64"], "rise_from_its_starting_place_Å": 1.3, "bader_charges_e": {"Ca41": 1.56, "Cl99": -0.82, "Cl100": -0.84, "N101": -1.06, "N106": -1.05, "sum over the ligands": -1.71}, "gap_eV": {"r²SCAN+rVV10": 3.4, "HSE06-D3(BJ)": 4.09}, "band_edges_from_the_vacuum_eV": {"r²SCAN+rVV10": {"highest_filled": -4.93, "lowest_empty": -1.53}, "HSE06-D3(BJ)": {"highest_filled": -5.57, "lowest_empty": -1.49}}, "dipole_e_Å": -0.49, "positions_Å": "Ca21 10.76 5.16 10.66; Ca41 7.75 5.20 14.42; Ca42 10.28 2.77 13.28; Ca44 6.46 8.43 13.23; Ca45 3.71 6.54 13.23; O76 10.90 5.23 13.00; O77 9.04 8.01 13.13; O79 7.86 3.28 13.16; O81 6.00 6.01 13.20; H97 8.80 7.88 14.07; H98 9.96 5.44 13.02; Cl99 7.61 7.71 15.77; Cl100 9.87 4.01 15.77; N101 6.18 4.11 16.25; C102 6.80 4.57 17.51; C103 6.35 2.65 16.18; C104 4.74 4.43 16.25; C105 4.46 5.91 16.49; N106 3.24 6.36 15.82; C107 2.08 5.56 16.20; C108 2.99 7.76 16.18; H109 6.78 5.66 17.56; H110 7.84 4.24 17.53; H111 6.27 4.15 18.38; H112 5.82 2.24 15.31; H113 5.93 2.16 17.08; H114 7.41 2.42 16.12; H115 4.31 4.14 15.28; H116 4.24 3.81 17.01; H117 4.40 6.11 17.57; H118 5.29 6.50 16.09; H119 1.19 5.98 15.74; H120 1.92 5.55 17.29; H121 2.20 4.53 15.86; H122 2.07 8.09 15.70; H123 3.82 8.38 15.84; H124 2.87 7.88 17.27"}, {"state": "TMEDA", "formula": "C₆H₁₆N₂", "bader_charges_e": {"N6": -1.03}}, {"state": "the surface without its Ca atom and with 2 H in its place", "formula": "Ca₄₇H₂O₄₈", "other_starts_relaxed_by_dft_lie_higher_by_eV": [0.13, 0.38], "bonded_neighbours_Å": {"H96": "O75 0.97", "H97": "O80 0.97", "O75": "H96 0.97, Ca38 2.39, Ca21 2.46, Ca40 2.49, Ca41 2.49", "O80": "H97 0.97, Ca44 2.39, Ca30 2.46, Ca45 2.49, Ca43 2.49", "O54": "Ca22 2.27, Ca30 2.33, Ca21 2.33, Ca20 2.35, Ca24 2.35", "O76": "Ca39 2.24, Ca20 2.30, Ca43 2.32, Ca40 2.32", "O78": "Ca42 2.24, Ca24 2.30, Ca41 2.32, Ca45 2.32"}, "gap_eV": {"r²SCAN+rVV10": 3.33, "HSE06-D3(BJ)": 4.01}, "dipole_e_Å": 0.01, "positions_Å": "O54 8.44 5.63 10.60; O75 10.83 5.14 13.19; O76 8.94 8.16 13.10; O78 7.93 3.09 13.10; O80 6.04 6.11 13.19; H96 9.90 5.32 13.38; H97 6.97 5.93 13.38"}, {"state": "CaCl₂(TMEDA)", "formula": "CaC₆H₁₆N₂Cl₂", "bonded_neighbours_Å": {"Ca1": "N9 2.48, N4 2.48, Cl2 2.52, Cl3 2.52"}, "bader_charges_e": {"Ca1": 1.58, "Cl2": -0.83, "Cl3": -0.83, "N4": -1.08, "N9": -1.08}, "homo_lumo_gap_eV": {"r²SCAN+rVV10": 5.72, "HSE06-D3(BJ)": 6.16}, "positions_Å": "Ca1 9.71 8.40 6.93; Cl2 8.14 6.43 6.89; Cl3 11.35 10.04 5.93; N4 10.75 8.14 9.17; C5 12.21 8.24 9.09; C6 10.37 6.86 9.78; C7 10.22 9.28 9.95; C8 8.73 9.48 9.76; N9 8.37 9.90 8.39; C10 6.93 9.72 8.18; C11 8.72 11.31 8.16; H12 12.60 7.39 8.52; H13 12.50 9.16 8.57; H14 12.67 8.21 10.09; H15 10.77 6.78 10.80; H16 9.29 6.75 9.79; H17 10.77 6.04 9.17; H18 10.43 9.13 11.02; H19 10.77 10.17 9.63; H20 8.19 8.56 9.97; H21 8.37 10.23 10.49; H22 6.67 10.04 7.17; H23 6.34 10.31 8.89; H24 6.68 8.66 8.28; H25 9.80 11.47 8.26; H26 8.19 11.97 8.86; H27 8.46 11.59 7.14"}, {"state": "HCl", "formula": "HCl", "bonded_neighbours_Å": {"H1": "Cl2 1.28"}, "bader_charges_e": {"H1": 0.29, "Cl2": -0.29}}, {"state": "H₂O", "formula": "H₂O", "bonded_neighbours_Å": {"H1": "O2 0.96"}, "bader_charges_e": {"H1": 0.57, "O2": -1.14}}]}, "run_times": ["r²SCAN+rVV10 relaxation in our DFT code, with the learned potential PET-MAD choosing the steps, 19 runs (96 to 124 atoms): 32 to 362 s each on 16 vCPUs (AMD EPYC, AMD EPYC 9755, Intel Xeon).", "r²SCAN+rVV10 single point in our DFT code, with a search for lower electronic states, 19 runs (96 to 124 atoms): 50 to 235 s each on 16 vCPUs (AMD EPYC, AMD EPYC 9755, Intel Xeon).", "search for low forms with the learned potential PET-MAD and D3(BJ), 17 runs (97 to 124 atoms): 563 to 3,334 s each on 16 vCPUs (AMD EPYC, Intel Xeon).", "search for low forms with the learned potential PET-MAD and D3(BJ) (96 atoms): 1,881 s on 32 vCPUs (AMD EPYC).", "rev-vdW-DF2 single point in our DFT code, with a search for lower electronic states, 5 runs (96 to 124 atoms): 40 to 161 s each on 16 vCPUs (AMD EPYC, AMD EPYC 9755).", "RPBE single point in our DFT code, with a search for lower electronic states, 5 runs (96 to 124 atoms): 28 to 94 s each on 16 vCPUs (AMD EPYC, AMD EPYC 9755, Intel Xeon).", "HSE06-D3(BJ) single point in our DFT code, with a search for lower electronic states, 3 runs (96 to 97 atoms): 18 to 23 s each on one H200.", "ωB97M-V single point in our DFT code, with a search for lower electronic states, 2 runs (96 to 97 atoms): 26 s each on one H200.", "HSE06-D3(BJ) single point in our DFT code, with a search for lower electronic states, 2 runs (100 to 124 atoms): 19 to 38 s each on one H100.", "ωB97M-V single point in our DFT code, with a search for lower electronic states, 3 runs (97 to 124 atoms): 29 to 36 s each on one H100.", "search for a molecule's low forms with the learned potential OrbMol-v2, 4 runs (2 to 27 atoms): 8 to 89 s each on 8 vCPUs (AMD EPYC).", "r²SCAN+rVV10 relaxation of a molecule in our DFT code, with the learned potential OrbMol-v2 choosing the steps, 4 runs (2 to 27 atoms): 13 to 41 s each on 16 vCPUs (AMD EPYC).", "r²SCAN+rVV10 single point of a molecule in our DFT code, with a search for lower electronic states, 3 runs (2 to 24 atoms): 32 to 62 s each on 8 vCPUs (AMD EPYC).", "rev-vdW-DF2 single point of a molecule in our DFT code, with a search for lower electronic states, 3 runs (2 to 24 atoms): 18 to 32 s each on 8 vCPUs (AMD EPYC).", "RPBE single point of a molecule in our DFT code, with a search for lower electronic states, 3 runs (2 to 24 atoms): 9 to 18 s each on 8 vCPUs (AMD EPYC).", "HSE06-D3(BJ) single point of a molecule in our DFT code, with a search for lower electronic states (24 atoms): 14 s on one H200.", "ωB97M-V single point of a molecule in our DFT code, with a search for lower electronic states (24 atoms): 26 s on one H200.", "r²SCAN+rVV10 single point of a molecule in our DFT code, with a search for lower electronic states (27 atoms): 80 s on 16 vCPUs (Intel Xeon 6975P-C).", "rev-vdW-DF2 single point of a molecule in our DFT code, with a search for lower electronic states (27 atoms): 45 s on 16 vCPUs (Intel Xeon 6975P-C).", "RPBE single point of a molecule in our DFT code, with a search for lower electronic states (27 atoms): 31 s on 16 vCPUs (Intel Xeon).", "HSE06-D3(BJ) single point of a molecule in our DFT code, with a search for lower electronic states (27 atoms): 15 s on one H100.", "ωB97M-V single point of a molecule in our DFT code, with a search for lower electronic states (27 atoms): 25 s on one H100.", "HSE06-D3(BJ) single point of a molecule in our DFT code, with a search for lower electronic states, 2 runs (2 to 3 atoms): 17 to 20 s each on 8 vCPUs (AMD EPYC).", "ωB97M-V single point of a molecule in our DFT code, with a search for lower electronic states, 2 runs (2 to 3 atoms): 60 to 66 s each on 8 vCPUs (AMD EPYC).", "r²SCAN+rVV10 single point of the bulk crystal in our DFT code, with a search for lower electronic states (2 atoms): 4 s on 16 vCPUs (AMD EPYC).", "rev-vdW-DF2 single point of the bulk crystal in our DFT code, with a search for lower electronic states (2 atoms): 3 s on 16 vCPUs (AMD EPYC).", "RPBE single point of the bulk crystal in our DFT code, with a search for lower electronic states (2 atoms): 3 s on 16 vCPUs (AMD EPYC).", "HSE06-D3(BJ) single point of the bulk crystal in our DFT code, with a search for lower electronic states (2 atoms): 15 s on one H200.", "ωB97M-V single point of the bulk crystal in our DFT code, with a search for lower electronic states (2 atoms): 13 s on one H200."]}